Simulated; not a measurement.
{"formula": "Ni2PdCu6", "space_group": "P-6m2", "property": "magnetocrystalline anisotropy and orbital moments", "method": {"name": "r²SCAN with spin–orbit coupling, in the projected form, by second variation, summed by tetrahedra", "program": "dft", "known_error": "On 20 ferromagnetic metals in our tests, given their measured structures and orders, it had the measured easy direction for 16 and the anisotropy constant within a factor of two for 10, but another order can reverse its sign. r²SCAN has no unique form for spins that can tilt. On 60 random magnets with small cells, in the DFT code but with smearing, older PAW data and coarser k-meshes, the spin–orbit part in its multicollinear form, which we trust less, differed from the projected form's by a median of 21%, and had the other sign for 6. In the projected form, second variation came within 10% of self-consistent runs for 56 of the 58 of those that had both."}, "notes": ["The anisotropy is for 0 K, and includes the dipolar energy. We haven't tested the orbital moments against measurements."], "caution": "Some of these results are doubtful; see the notes after them.", "structure": {"cell": {"a": 2.545, "c": 19.01}, "sites": [["Ni", "2g", 0, 0, 0.3316], ["Pd", "1c", "1/3", "2/3", 0], ["Cu", "2g", 0, 0, 0.1176], ["Cu", "2h", "1/3", "2/3", 0.2254], ["Cu", "2h", "1/3", "2/3", 0.4372]], "relaxed_in": "r²SCAN", "starting_structure": "a calculated one from the Alexandria database"}, "values": {"anisotropy_constant_MJ_per_m3": 0.01, "anisotropy_energy_meV_per_magnetic_atom": 0.0033, "easy_axis": "c", "direction_is_clear_of_the_k_point_error": false, "spin_magnetisation_T": 0.08, "orbital_moments_μB": {"spins along c": {"Ni": 0.047}, "spins along a": {"Ni": 0.035}}}, "ground_state": {"method": "r²SCAN", "program": "dft", "energy_above_hull_meV_per_atom": 120, "magnetic_order": "ferromagnetic", "kind_of_order_is_decided_in_this_method": false}, "notes_on_the_results": {"notes": ["Spin–orbit coupling is added to the collinear state by second variation. In r²SCAN the spin moments within atomic spheres are Ni 0.41 μB.", "The easy axis comes out as c. Spins at right angles to it, along a, cost 0.0033 meV per magnetic atom more, so K = 0.0100 MJ/m³, to within about 0.0307 from the k-points and how they are summed. K is too near its error, so which direction is easier isn't settled.", "In meV per magnetic atom, the energy along a less that along c is made of +0.0139 from spin–orbit coupling in second variation with smearing, −0.0077 from removing the smearing and −0.0029 from the dipolar fields between the atoms (without a sample's shape). Half the change in each element's spin–orbit energy is Ni +0.0170, Pd −0.0011, Cu −0.0036. That splits what two elements cause together equally between them, and would add up to the first part if second order were exact. The shares leave out what removing the smearing adds, so they are at best a rough guide to which element causes the anisotropy.", "Orbital moments are means over a site's atoms, projected on orthogonalised (Löwdin) atomic orbitals, in second variation, and positive where parallel to the atom's spin.", "The anisotropy field 2|K|/M would be 0.315 T and the hardness 1.41, but no field, magnetic hardness or energy product is given as a value, since K's sign isn't settled.", "The dipolar part is summed over the spin density of the run without spin–orbit coupling. It leaves out each atom's field on itself, taking an atom to be all the points that lie nearest to it.", "In its projected form, r²SCAN sees the spin density only along the direction that is being tested, so a tilt of the spins away from that direction has no exchange field.", "The finest k-mesh has 3,600 points. The directions' energies are summed on it by tetrahedra, which have no smearing but converge more slowly with the k-mesh. The density, the spin and orbital moments and the elements' shares have a Gaussian smearing of 0.1 eV. The PAW data and the cutoff, of 528 eV, are the defaults of the DFT code.", "The remaining notes are on the crystal's structure and ground state.", "The magnetic order is undecided, since the lowest states are too close to rank with confidence. DFT often gives a metal weak moments that the real one lacks, so this one's may not be real."]}, "run_times": {"this_property": ["r²SCAN single point (9 atoms, 450 k-points, spin-polarised): 44 s on 4 vCPUs (Intel Xeon).", "NumPy and SciPy, dipolar sum over the spin density: 4 s on 4 vCPUs (Intel Xeon).", "r²SCAN single point with force-theorem magnetic anisotropy, continued from the converged state, 2 runs (9 atoms, 450 k-points, spin-polarised): 80 s and 5.3 min (3,600-point k-mesh for the non-self-consistent bands) on 4 vCPUs (Intel Xeon).", "Together these used 30 vCPU-minutes."]}}